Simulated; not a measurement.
{"formula": "C10H16N2O7", "space_group": "P1", "property": "point defect", "of": {"defect": "N vacancy", "site_is_one_of": [["N", "1a", 0.0517, 0.5199, 0.7955], ["N", "1a", 0.1205, 0.5208, 0.0244], ["N", "1a", 0.4796, 0.8103, 0.7398], ["N", "1a", 0.5388, 0.5887, 0.7597]]}, "method": {"name": "DD-RSH-CAM supercell at one k-point, with the atoms held where r²SCAN+rVV10 left them after a search in PBEsol, and corrected for its size", "program": "VASP 6.6.1, with our DFT code for the band gap and the permittivities, and pydefect 0.10.1 for the correction", "known_error": "Seven anion vacancies' levels were 0.2 eV from measured ones on average."}, "notes": ["Only the nearest neighbours are listed, so longer bonds may be left out.", "In our tests on nine oxides of Zn, Cd or main-group metals, DD-RSH-CAM's gap was always wider than the measured one, by 0.7 eV on average. So this gap may be too wide, and levels may lie nearer one edge or both than is given.", "The remaining notes are on the crystal's structure and ground state.", "The gap in r²SCAN+rVV10 is typically 20 to 30% too narrow, by our tests."], "caution": "Some of these results are doubtful; see the notes after them.", "values": {"host_band_gap_eV": 6.26, "stable_charges": [1, 0, -1], "transition_levels": [{"charges": "+1/0", "above_valence_band_eV": 1.78, "below_conduction_band_eV": 4.49}, {"charges": "0/-1", "above_valence_band_eV": 3.89, "below_conduction_band_eV": 2.38}]}, "structure": {"cell": {"a": 7.121, "b": 9.781, "c": 10.53, "alpha": 117.76, "beta": 105.8, "gamma": 91.56}, "sites": [["C", "1a", 0, 0, 0], ["C", "1a", 0.0159, 0.8305, 0.9288], ["C", "1a", 0.0581, 0.7562, 0.0138], ["C", "1a", 0.0772, 0.5965, 0.9465], ["C", "1a", 0.0929, 0.0966, 0.6962], ["C", "1a", 0.1094, 0.0901, 0.5514], ["C", "1a", 0.2425, 0.3869, 0.3427], ["C", "1a", 0.3213, 0.0815, 0.5442], ["C", "1a", 0.4543, 0.375, 0.3407], ["C", "1a", 0.5173, 0.7413, 0.8248], ["C", "1a", 0.5323, 0.5092, 0.3223], ["C", "1a", 0.5361, 0.8186, 0.9799], ["C", "1a", 0.5779, 0.5099, 0.838], ["C", "1a", 0.5749, 0.741, 0.0622], ["C", "1a", 0.5966, 0.5819, 0.9882], ["C", "1a", 0.5931, 0.8211, 0.2261], ["C", "1a", 0.7423, 0.502, 0.3132], ["C", "1a", 0.879, 0.0999, 0.6952], ["C", "1a", 0.9891, 0.7441, 0.7718], ["C", "1a", 1.0081, 0.5901, 0.7091], ["H", "1a", 0.0155, -0.019, 0.4539], ["H", "1a", 0.0652, 0.404, 0.7414], ["H", "1a", 0.0209, 0.0503, 0.1205], ["H", "1a", 0.0459, 0.6808, 0.3565], ["H", "1a", 0.0776, 0.8169, 0.134], ["H", "1a", 0.1199, 0.4035, 0.9687], ["H", "1a", 0.127, 0.5789, 0.136], ["H", "1a", 0.1332, 0.2622, 0.5088], ["H", "1a", 0.1104, 0.0678, 0.9865], ["H", "1a", 0.1321, -0.0119, 0.6944], ["H", "1a", 0.2542, 0.7736, 0.3999], ["H", "1a", 0.3481, 0.208, 0.8574], ["H", "1a", 0.4352, 0.4955, 0.2146], ["H", "1a", 0.4512, 0.2646, 0.2403], ["H", "1a", 0.4717, 0.7511, 0.6291], ["H", "1a", 0.4826, 0.9278, 0.7897], ["H", "1a", 0.4656, 0.7736, 0.2419], ["H", "1a", 0.5291, 0.529, 0.6467], ["H", "1a", 0.5196, 0.9407, 0.0323], ["H", "1a", 0.5315, 0.2951, 0.4818], ["H", "1a", 0.5947, 0.3893, 0.7734], ["H", "1a", 0.6002, 0.9476, 0.2741], ["H", "1a", 0.6048, 0.984, 0.5823], ["H", "1a", 0.6304, 0.5171, 0.0489], ["H", "1a", 0.631, 0.2381, 0.0248], ["H", "1a", 0.666, 0.7144, 0.4807], ["H", "1a", 0.6528, 0.1822, 0.8651], ["H", "1a", 0.7247, 0.7992, 0.2912], ["H", "1a", 0.8552, 0.0167, 0.9452], ["H", "1a", 0.9533, 0.7968, 0.6999], ["H", "1a", 0.9789, 0.372, 0.2165], ["H", "1a", 0.9918, 0.5168, 0.5908], ["O", "1a", 0.0448, 0.2229, 0.5457], ["O", "1a", 0.1214, 0.3598, 0.2119], ["O", "1a", 0.1302, 0.722, 0.3175], ["O", "1a", 0.1968, 0.4202, 0.4559], ["O", "1a", 0.2141, 0.2314, 0.8262], ["O", "1a", 0.3911, 0.1662, 0.5035], ["O", "1a", 0.4067, 0.9844, 0.5772], ["O", "1a", 0.5313, 0.6558, 0.4442], ["O", "1a", 0.5659, 0.1646, 0.9163], ["O", "1a", 0.5796, 0.3855, 0.4749], ["O", "1a", 0.7561, 0.972, 0.5874], ["O", "1a", 0.7681, 0.3782, 0.2075], ["O", "1a", 0.8315, 0.214, 0.7888], ["O", "1a", 0.8702, 0.621, 0.4085], ["N", "1a", 0.0517, 0.5199, 0.7955], ["N", "1a", 0.1205, 0.5208, 0.0244], ["N", "1a", 0.4796, 0.8103, 0.7398], ["N", "1a", 0.5388, 0.5887, 0.7597]], "relaxed_in": "r²SCAN+rVV10", "starting_structure": "a measured one from the Crystallography Open Database"}, "ground_state": {"method": "r²SCAN+rVV10", "program": "our DFT code", "energy_above_hull_meV_per_atom": 149, "magnetic_order": "none"}, "notes_on_the_results": {"notes": ["Charges from +3 to −1 were calculated, in a supercell of 140 atoms whose images lie 10.5 Å apart. There, at one mean-value k-point, away from Γ, VASP relaxed ten defect structures with PBEsol, and then, with r²SCAN+rVV10, the best at each charge that the defect held. A relaxation stops, often at its first step in the second functional, once it is predicted to gain under 4 meV more in the first or 8 meV in the second, and that gain is counted. One that runs out of steps may have up to 50 meV left. The size correction (after Kumagai and Oba) uses a static permittivity of 3.9 to 4.3 by axis. Of the four sites that N has, only three were calculated.", "VASP then ran DD-RSH-CAM on three of the defect's structures and on the perfect cell, with the atoms held. Those are the states that were stable in r²SCAN or might become so, and the hybrid hasn't tested any other charge. The valence-band top is the perfect cell's highest level, moved by r²SCAN's step from its k-point to the true top, and the gap of 6.3 eV is DD-RSH-CAM's by our DFT code. DD-RSH-CAM's share of exact exchange falls from 100% at short range to 40% at long range, which is the inverse of the crystal's electronic permittivity, and is half way between at 0.4 Å.", "As the Fermi level rises through the gap, the defect's charge goes from +1 to 0, then −1. (+1/0) lies 1.78 eV above the valence-band top and 4.49 eV below the conduction-band bottom. (0/−1) lies 3.89 eV above the valence-band top and 2.38 eV below the conduction-band bottom.", "Counting from the valence-band top, the study from r²SCAN+rVV10's energies, in HSE06's gap of 4.1 eV, has (+1/0) at 0.65 eV; (0/−1) at 2.74 eV. That puts (+1/0) 3.49 eV and (0/−1) 1.40 eV below HSE06's conduction-band bottom.", "At a charge of +1, one H atom nearby moves 1.6 Å towards the site, and then has 1 C at 1.08 Å, while 3 other H atoms move 0.8 to 1.3 Å, and 6 atoms have between them formed 2 H–O bonds of 0.98 to 1.03 Å and 1 C–C bond of 1.48 Å. At a charge of 0, with one unpaired electron and 76% of the atoms' spin on two C and one N, one H atom nearby moves 1.8 Å, into the empty site, and then has 1 C at 1.10 Å, while 2 other H atoms move 1.0 to 1.2 Å, and 3 atoms have between them formed 1 C–H bond of 1.10 Å and 1 C–C bond of 1.50 Å. At a charge of −1, one H atom nearby moves 1.8 Å, into the empty site, and then has 1 C at 1.10 Å, while one other H atom moves 1.3 Å, and 3 atoms have between them formed 1 C–H bond of 1.10 Å and 1 C–C bond of 1.51 Å.", "At a charge of +1, DD-RSH-CAM leaves a force of 1.8 eV/Å, net of any in the perfect cell, on an atom, so that state might gain up to some tenths of an eV by relaxing.", "It didn't settle on every site, so a lower one may have been missed."]}, "run_times": {"this_property": ["Our DFT code, r²SCAN DFPT permittivity and Born charges with their ground state (70 atoms, 24 k-points, further k-points of its own for the field's response): 73 s on 16 vCPUs (Intel Xeon).", "Our DFT code, RPA@r²SCAN dielectric matrix at one q-point with its ground state (70 atoms, 2 k-points, 2,562 empty bands, 100 eV screening cutoff): 5.0 min on 16 vCPUs (Intel Xeon).", "Our DFT code, DD-RSH-CAM single point (70 atoms, 12 k-points): 5.3 min on 32 vCPUs (Intel Xeon).", "Our DFT code, DD-RSH-CAM's screened stand-in single point with band energies (70 atoms, 12 k-points, bands at 2 k-points): 2.6 min on 32 vCPUs (AMD EPYC).", "Our DFT code, r²SCAN single point, 2 runs (70 atoms): 18 s (24 k-points) and 50 s (80 k-points) on 16 vCPUs (AMD EPYC).", "Our DFT code, r²SCAN single point with band energies, 2 runs (70 atoms, 24 k-points): 24 s (bands at 15 k-points) and 52 s (bands at 76 k-points) on 16 vCPUs (AMD EPYC).", "Our DFT code, HSE06 single point with band energies (70 atoms, 12 k-points, bands at 2 k-points): 5.4 min on 32 vCPUs (Intel Xeon).", "Our DFT code, r²SCAN single point with band energies (70 atoms, 36 k-points, bands at 4 k-points): 46 s on 16 vCPUs (Intel Xeon).", "Our DFT code, r²SCAN DFPT Γ-point phonons, permittivity and Born charges with their ground state (70 atoms, 24 k-points, further k-points of its own for the field's response): 13 min on 16 vCPUs (Intel Xeon).", "pydefect, finite-size charge corrections, 12 runs: 2 to 3 s each on 4 vCPUs, summing to 26 s.", "Its runs, timed or not, include those on the perfect crystal, and the semilocal search for the defect's structures."]}}